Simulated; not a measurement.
{"formula": "Mg3Ag7Zn2", "space_group": "I4/mmm", "property": "relaxed structure and formation energy", "method": {"name": "r²SCAN", "program": "dft", "known_error": "On alloys and other crystals with few anions or none in our tests, it missed measured formation enthalpies by 0.05 eV per atom and volumes by 1.5% on average. Its competing phases and elements may have used any of our builds. Put on one zero, their energies agreed within 0.13 meV per atom in nine of ten, but about one magnetic run in fifty ended in another state."}, "notes": ["The hull is built from a list of measured and predicted phases of these elements, in the same method. Most of those were relaxed by a learned potential and then loosely by DFT, which in a few left the potential's cell as it was.", "In our tests the cohesive energies of 22 transition metals missed by 0.4 eV per atom on average, and a compound carries its elements' errors in proportion.", "The states at the Fermi level are averaged over about 0.1 eV.", "A label such as Mg1 counts that element's sites, in the structure's order.", "The formation energy is relative to hcp Mg, fcc Ag and hcp Zn."], "values": {"formation_energy_eV_per_atom": -0.121, "energy_above_hull_meV_per_atom": 14, "cohesive_energy_eV_per_atom": 2.47, "band_gap_eV": 0.0, "states_at_fermi_level_per_eV_per_atom": 0.28, "unenhanced_sommerfeld_coefficient_mJ_per_K2_per_mol_of_atoms": 0.67, "density_g_per_cm3": 7.83, "volume_Å3_per_atom": 16.94, "magnetic_order": "none", "dimensions_of_bonding": 3, "is_polar": false, "nearest_neighbours_Å": {"Ag–Zn": 2.81, "Mg–Ag": 2.81, "Ag–Ag": 2.91}, "neighbours": {"Mg1": "12 Ag (8 at 2.91 and 4 at 2.97 Å) [cuboctahedron]", "Mg2": "8 Ag (4 at 2.81 and 4 at 2.82 Å) and 4 Zn at 2.97 Å [cuboctahedron]", "Ag1": "8 Ag at 2.91 Å and 4 Mg at 2.97 Å [cuboctahedron]", "Ag2": "4 Mg at 2.82 Å, 4 Zn at 2.82 Å and 4 Ag at 2.97 Å [cuboctahedron]", "Ag3": "2 Zn at 2.81 Å, 4 Mg (2 at 2.81 and 2 at 2.91 Å) and 6 Ag (2 at 2.91 and 4 at 2.97 Å) [cuboctahedron]", "Zn": "8 Ag (4 at 2.81 and 4 at 2.82 Å) and 4 Mg at 2.97 Å [cuboctahedron]"}, "shortest_distances_of_other_pairs_Å": {"Mg–Mg": 3.89}, "lowest_mixture_of_other_formulas": [{"formula": "MgAg3", "space_group": "Cmcm", "share_of_atoms": 0.673, "formation_energy_eV_per_atom": -0.13, "structure_is_by_analogy": true}, {"formula": "Mg2AgZn3", "space_group": "R-3m", "share_of_atoms": 0.245, "formation_energy_eV_per_atom": -0.176, "structure_is_from": "Alexandria"}, {"formula": "Ag6Zn7", "space_group": "R-3m", "share_of_atoms": 0.082, "formation_energy_eV_per_atom": -0.052, "structure_is_from": "Alexandria"}], "energy_above_that_mixture_meV_per_atom": 14}, "structure": {"cell": {"a": 4.196, "c": 23.091}, "sites": [["Mg", "2a", 0, 0, 0], ["Mg", "4e", 0, 0, 0.1686], ["Ag", "2b", 0, 0, 0.5], ["Ag", "4d", 0, 0.5, 0.25], ["Ag", "8g", 0, 0.5, 0.0873], ["Zn", "4e", 0, 0, 0.3318]], "relaxed_in": "r²SCAN", "before_relaxation": {"source": "a calculated one from the Alexandria database", "space_group": "C2/m", "cell": {"a": 6.116, "b": 6.18, "c": 11.465, "beta": 104.72}, "sites": [["Mg", "2a", 0, 0, 0], ["Mg", "4i", 0.1679, 0, 0.3372], ["Ag", "2b", 0, 0.5, 0], ["Ag", "4h", 0, 0.2509, 0.5], ["Ag", "8j", 0.1624, 0.2502, 0.825], ["Zn", "4i", 0.3323, 0, 0.6641]]}}, "notes_on_the_results": {"notes": ["DFT reaches this structure both by itself and after a learned potential has taken the relaxation's first steps. No distortion of lower symmetry was looked for, except any that an order of spins or orbitals brings, so the crystal may be unstable against one.", "The crystal's relaxation began in space group C2/m with 12 atoms in the primitive cell, and ended within 0.03 Å of the higher symmetry of space group I4/mmm.", "Another structure of this formula, one from Alexandria in space group C2/m, lies 3 meV per atom above the crystal, which counts as a tie, and has nearly the same volume.", "No lower state came from starting with parallel spins."]}, "run_times": {"relaxation_and_ground_state": ["The learned potential PET-MAD, first guess at the structure, which DFT may not use (12 atoms): 14 s on 4 vCPUs (AMD EPYC).", "r²SCAN single point, 3 runs (12 atoms): from 17 s (48 k-points, spin-polarised) to 17 s (180 k-points, light settings) on 4 vCPUs (AMD EPYC), summing to 51 s.", "r²SCAN single point, 2 runs (12 atoms, 180 k-points, spin-polarised, light settings): 7 to 11 s each on 16 vCPUs (AMD EPYC).", "r²SCAN relaxation, 4 runs (12 atoms): from 9 s (75 k-points, 4 steps) to 38 s (540 k-points, 6 steps) on 16 vCPUs (AMD EPYC), summing to 86 s.", "r²SCAN single point with band energies (12 atoms, 300 k-points, bands at 324 k-points): 13 s on 16 vCPUs (AMD EPYC).", "Together these used 36 vCPU-minutes."]}}